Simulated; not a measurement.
{"formula": "Sr5Ca2", "space_group": "C2/m", "property": "plasma frequency and Fermi velocity", "method": {"name": "r²SCAN", "program": "The DFT code and BoltzTraP2 26.3.1", "known_error": "In our tests on 28 metals, its plasma frequencies missed the measured ones by 13% in the median and were mostly too high, most of all in the magnets Fe and FeSn, at 1.7 and 2.6 times the measured."}, "notes": ["BoltzTraP2 interpolated the bands from 3350 irreducible k-points. The sums over the Fermi surface are at 300 K, without spin–orbit coupling. The plasma frequency is Drude's, unscreened. All electrons are taken to have one mean free path λ, which isn't calculated. Correlations that make electrons heavier are left out.", "These are the figures of the magnetic order that is given, and can change much with that order."], "caution": "The crystal's structure or ground state is in some doubt; see the notes after the results.", "structure": {"cell": {"a": 13.336, "b": 5.924, "c": 9.414, "beta": 97.91}, "sites": [["Sr", "2a", 0, 0, 0], ["Sr", "4i", 0.1404, 0, 0.4293], ["Sr", "4i", 0.286, 0, 0.8572], ["Ca", "4i", 0.4285, 0, 0.29]], "relaxed_in": "r²SCAN", "starting_structure": "a calculated one from the Alexandria database"}, "values": {"plasma_frequency_eV": 3.04, "rms_fermi_velocity_1e5_m_per_s": 4.68, "resistivity_times_mean_free_path_1e-16_ohm_m2": 27.2, "lowest_plasma_frequency_eV": 2.86, "highest_plasma_frequency_eV": 3.17, "resistivity_times_mean_free_path_along_best_axis_1e-16_ohm_m2": 25.6, "resistivity_times_mean_free_path_along_worst_axis_1e-16_ohm_m2": 30.9}, "ground_state": {"method": "r²SCAN", "program": "dft", "energy_above_hull_meV_per_atom": 25, "magnetic_order": "ferromagnetic", "kind_of_order_is_decided_in_this_method": false}, "notes_on_the_results": {"notes": ["The plasma frequency is 3.17 eV along b, 3.09 normal to the ab plane and 2.86 along a, with a root mean square of 3.04.", "The resistivity times λ is 30.9 × 10⁻¹⁶ Ω m² at 6° from a and 25.6 across that direction, with a harmonic mean of 27.2.", "The mean plasma frequency is 2.24 eV for the majority spin and 2.06 eV for the minority spin, which add in squares. In these sums the two spins have 0.33 and 0.52 states per eV and atom, with root-mean-square velocities of 5.54 and 4.05 × 10⁵ m/s. With one relaxation time, the current's spin polarisation is 8%, in favour of the majority spin.", "The remaining notes are on the crystal's structure and ground state.", "The magnetic order is undecided, since the lowest states are too close to rank with confidence. DFT often gives a metal weak moments that the real one lacks, so this one's may not be real."]}, "run_times": {"this_property": ["r²SCAN single point with band energies, 11 runs (7 atoms, 240 k-points, spin-polarised): from 38 s (bands at 164 k-points) to 96 s (bands at 1,117 k-points) on 16 vCPUs (AMD EPYC), summing to 11 min.", "BoltzTraP2, band interpolation and Boltzmann transport, 4 runs (7 atoms): from 4 s (18 bands, 58 irreducible k-points) to 12 s (19 bands, 1,214 irreducible k-points) on 4 vCPUs (AMD EPYC), summing to 26 s.", "BoltzTraP2, band interpolation and Boltzmann transport (7 atoms, 19 bands, 3,350 irreducible k-points): 32 s on 32 vCPUs (AMD EPYC).", "Together these used 3.2 vCPU-hours."]}}